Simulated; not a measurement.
{"formula": "LaRh2Bi2", "space_group": "P2_1/m", "property": "optical response and colour of a metal", "method": {"name": "r²SCAN", "program": "dft", "known_error": "In our tests on 21 metals, its reflectance near 633 nm missed the measured one by 4 percentage points in the median, but by 19 to 28 in copper, TiN and AuAl₂, and in an earlier test by 38 in VN."}, "notes": ["The spectrum is that of independent particles, without local fields or spin–orbit coupling. The free electrons' damping isn't calculated, but taken as 0.1 eV. The transitions between bands are smeared by 0.1 eV, and their lifetimes, which would smooth peaks and dips, are left out.", "A reflectance is a flat surface's at normal incidence, and the colour is that of its mirror reflection in daylight. They and ε are means over polarisations. The film is free-standing and has that mean ε, and the sunlight is AM1.5G. The sphere is far smaller than the wavelength, and a value for a range is a mean over photon energy.", "r²SCAN misplaces the f levels of La, so the transitions from or to them are unreliable.", "The lowest plasmon is taken as the first energy at which ε₁ rises through zero with an ε₂ under 2, or under 5 if that zero is sharp. The strongest peak of energy loss can lie far higher. Over 8 eV ε₁ often grazes zero, so the plasmon can be many eV wide, and another zero could have counted. Its energy hasn't been tested against measurement."], "caution": "The crystal's structure or ground state is in some doubt; see the notes after the results.", "values": {"unscreened_plasma_energy_of_free_electrons_eV": 3.5, "least_unscreened_plasma_energy_over_polarisations_eV": 2.59, "polarisation_of_plasmon_and_onset": "in the direction in which the crystal conducts best", "lowest_plasmon_eV": 11.57, "interband_onset_eV": null, "reflectance_percent": {"450 nm": 41, "550 nm": 44, "633 nm": 47, "650 nm": 47}, "permittivity_at_633_nm": {"ε1": 0.48, "ε2": 14}, "interband_ε2": {"0.5 eV": 69, "0.75 eV": 43, "1 eV": 33, "1.25 eV": 23, "1.5 eV": 16, "2 eV": 14, "3 eV": 11, "5 eV": 10}, "colour_CIELAB": {"L*": 73, "a*": 1, "b*": 4, "C*": 4}, "sunlight_absorbed_by_an_opaque_piece_percent": 45, "daylight_through_a_10_nm_film_percent": 34, "width_of_hyperbolic_range_eV": 0.0, "absorption_of_a_small_sphere_in_water_um2_per_um3": {"400 to 700 nm": 18, "700 to 1350 nm": 7.5}, "mean_interband_ε2_from_800_to_2500_nm": 34}, "structure": {"cell": {"a": 4.846, "b": 4.793, "c": 10.235, "beta": 92.8}, "sites": [["La", "2e", 0.2209, 0.25, 0.2381], ["Rh", "2e", 0.2602, 0.25, 0.6226], ["Rh", "2e", 0.8249, 0.25, 0.0089], ["Bi", "2e", 0.3029, 0.25, 0.8813], ["Bi", "2e", 0.7491, 0.25, 0.5005]], "relaxed_in": "r²SCAN", "starting_structure": "a calculated one from the Alexandria database"}, "ground_state": {"method": "r²SCAN", "program": "dft", "energy_above_hull_meV_per_atom": 13, "magnetic_order": "none"}, "notes_on_the_results": {"notes": ["The free electrons' plasma energy is 3.50 eV (3.9 along b, 3.8 nearly perpendicular to the bc plane and 2.6 at 5° from c). The plasmon is given for light polarised in the direction in which the crystal conducts best. That polarisation's ε₁ first rises through zero at 2.06 eV, but with an ε₂ of 12 that is too damped to count as a plasmon. The lowest zero that is sharp, or has little loss, is the plasmon at 11.57 eV.", "For light polarised in the direction in which the crystal conducts best, the ε₂ of the transitions between bands is already over 1 at 0.3 eV, the lowest energy that is looked at, so no onset is given. A clear window, in which it stays under 1 just above the plasmon, is looked for only where the plasmon lies under 5 eV.", "At 633 nm, by axis, ε is −1.4 + 16i along a, −0.29 + 12i along b and 3.1 + 14i along c. Depending on the polarisation, the reflectance runs from 44 to 51%, a contrast of 7 points.", "The absorption of a small sphere of it in water has no strong, clear peak between 0.5 and 5 eV, but rises to 49 μm² per μm³ by 5 eV. The sphere's plasmon needs ε₁ near −3.5 and a small ε₂.", "From 1.73 eV to 2.65 eV, ε₁ is negative for one polarisation and positive for another, and that is the widest of several such stretches. But to count as hyperbolic it has to be larger in size than ε₂ in both, and no such range is 0.05 eV wide. Within that stretch it comes nearest at 1.78 eV, where ε is −1.8 + 12i along b and 1.7 + 11i along c.", "The remaining notes are on the crystal's structure and ground state.", "Learned potentials relaxed some other structures of this formula and put them higher, and DFT didn't calculate them, so one may still be lower."]}, "run_times": {"this_property": ["r²SCAN single point with independent-particle optics (10 atoms, 252 k-points, 126-point k-mesh for the optics, 189 bands, k·p interpolation between the k-points): 61 s on 16 vCPUs (AMD EPYC)."]}}